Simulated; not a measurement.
{"material": "LaPb₃ on GaAs(001)", "family": "metallic compounds on III–V and II–VI semiconductors", "design": {"semiconductor": "GaAs", "face": "(001)", "contact": "LaPb3"}, "name": "LaPb₃ on GaAs(001)", "semiconductor": "GaAs", "semiconductor_face": "(001)", "contact": "LaPb3", "contact_structure": "relaxed from COD 1538830", "contact_space_group": "Pm-3m", "spin": "none, so any magnetic order is left out", "terminating_element": null, "segregated_element": null, "method": "Periodic cells of alternating semiconductor and contact, each with two interfaces and its own orientation of the contact, which takes the strain. The learned potential PET-MAD chose each cell's endings and arrangement. Our DFT code then relaxed all but the semiconductor's middle in r²SCAN (PAW, 480 eV). A barrier joins r²SCAN's Fermi level to the bulk's HSE06 band edges through the electrostatic potential in that middle, with spin–orbit coupling in the valence edge. It and the interface energy are means of the cell's two interfaces. The interface energy is against the bulk semiconductor and the strained contact, whose strain energy is the learned potential's, at the chemical potentials given, which are in the middle of any range that is left free, and against the pure element for any added atoms. That with no reservoir has each cell at the potentials that favour it least, of those that the two crystals allow. A relaxation has settled once its forces are under 0.12 eV/Å and the next step promises under 0.03 eV, or once they are under 0.35 eV/Å and two steps have gained under 0.03 eV.", "check_against_measurements": {"summary": "This method failed its comparison with measurements on such contacts. Against 47 published barriers of cleanly laid contacts on III–V crystals, nearly all pure metals and two on an antimony-covered face, it was 0.30 eV off (root mean square), and 0.19 eV too low on average. The difference between two contacts on one crystal was 0.22 eV off, which is worse than the 0.17 eV of predicting none, though the difference between two semiconductors under one metal did beat that. These compounds, the ordered alloys and interface energies are unchecked. So these values are this method's, and aren't known to be a real contact's.", "properties": {}}, "notes": ["arsenic's chemical potential is against its layers as r²SCAN relaxed them, which lie much further apart than in grey arsenic", "every interface is clean and at 0 K; the search lets the outer 3 to 4 Å of each crystal mix, which for a reactive metal can take up most or all of the contact, as that may be only 11 Å thick", "the search is short and can miss the lowest arrangement, and the barriers have no image lowering or band bending", "the k-mesh is shifted to leave out the zone's centre, so states at a band's very edge aren't sampled; a negative barrier means that the Fermi level lies in the band, and its size is rough", "VASP supplied the band edges' small steps from the k-mesh to the true extrema, and the spin–orbit shift"], "caution": "Some of these results are doubtful; see the notes after them.", "electron_barrier_eV": 0.31, "hole_barrier_eV": 0.91, "hse06_band_gap_eV": 1.23, "interface_energy_J_per_m2": -0.16, "interface_energy_with_no_reservoir_J_per_m2": 0.7, "values_are": "means over the cells", "cells_without_a_result": 0, "barrier_standard_error_eV": 0.14, "barrier_standard_error_is": "from the 0.14 eV by which such a contact's cells usually scatter", "chemical_potentials_against_the_elements_eV": {"Ga": -0.45, "As": -0.45, "La": -1.1, "Pb": -0.37}, "cells": [{"contact_face": "(110)", "contact_strains_percent": [-0.7, -6.4], "area_angstrom2": 96.5, "formula": "As54Ga48La15Pb24", "electron_barrier_eV": 0.31, "hole_barrier_eV": 0.91, "interface_energy_J_per_m2": -0.16, "rough_electron_barriers_at_the_semiconductors_upper_and_lower_faces_from_the_field_in_its_middle_eV": [0.37, 0.26], "k_mesh": [4, 2, 1], "largest_force_eV_per_angstrom": 0.073, "relaxation_settled": true, "thickest_mixed_layer_angstrom": 0.0, "contact_atoms": 39, "contact_atoms_over_3.6_angstrom_from_the_semiconductors": 29, "structure_from_the_learned_potential": {"lattice_angstrom": [[8.019, 0.0, 0.0], [0.0, 12.029, 0.0], [2.841, 5.537, 37.097]], "species": ["Pb", "Pb", "Pb", "Pb", "Pb", "Pb", "La", "La", "La", "La", "La", "As", "As", "As", "As", "As", "As", "Ga", "Ga", "Ga", "Ga", "Ga", "Ga", "As", "As", "As", "As", "As", "As", "Ga", "Ga", "Ga", "Ga", "Ga", "Ga", "As", "As", "As", "As", "As", "As", "Ga", "Ga", "Ga", "Ga", "Ga", "Ga", "As", "As", "As", "As", "As", "As", "Ga", "Ga", "Ga", "Ga", "Ga", "Ga", "As", "As", "As", "As", "As", "As", "Ga", "Ga", "Ga", "Ga", "Ga", "Ga", "As", "As", "As", "As", "As", "As", "Ga", "Ga", "Ga", "Ga", "Ga", "Ga", "As", "As", "As", "As", "As", "As", "Ga", "Ga", "Ga", "Ga", "Ga", "Ga", "As", "As", "As", "As", "As", "As", "Ga", "Ga", "Ga", "Ga", "Ga", "Ga", "As", "As", "As", "As", "As", "As", "La", "La", "La", "La", "Pb", "Pb", "Pb", "Pb", "Pb", "Pb", "La", "La", "La", "Pb", "Pb", "Pb", "Pb", "Pb", "Pb", "Pb", "Pb", "Pb", "La", "La", "La", "Pb", "Pb", "Pb"], "cartesian_positions_angstrom": [[1.874, 1.795, -15.268], [4.546, 3.712, -15.241], [7.491, 11.67, -15.222], [7.179, 5.632, -15.058], [1.893, 7.756, -14.633], [4.44, 9.837, -15.018], [6.203, 8.003, -12.754], [1.988, 4.291, -12.911], [1.967, 11.796, -12.624], [6.034, 4.032, -12.326], [5.937, -0.007, -12.388], [4.065, 6.12, -11.52], [0.09, 2.001, -11.581], [4.037, 9.894, -11.455], [3.866, 2.027, -11.584], [0.036, 6.086, -11.383], [7.964, 9.982, -11.408], [2.072, 6.099, -9.975], [2.01, 9.901, -9.953], [6.021, 6.054, -9.89], [1.989, 2.023, -9.94], [5.984, 9.984, -9.872], [5.986, 1.998, -9.921], [2.004, 11.992, -8.587], [2.021, 4.045, -8.569], [6.003, 12.028, -8.518], [6.01, 4.008, -8.521], [2.019, 8.0, -8.465], [6.013, 8.013, -8.45], [0.028, 0.003, -7.115], [0.034, 4.005, -7.116], [3.973, 0.008, -7.107], [3.985, 3.994, -7.098], [0.013, 8.011, -7.057], [4.007, 8.019, -7.044], [4.006, 1.999, -5.684], [4.011, 5.996, -5.676], [4.01, 10.04, -5.677], [8.025, 2.002, -5.697], [8.018, 5.996, -5.68], [8.02, 10.033, -5.685], [6.015, 10.024, -4.253], [6.015, 2.005, -4.253], [6.015, 6.015, -4.253], [2.005, 10.024, -4.253], [2.005, 2.005, -4.253], [2.005, 6.015, -4.253], [6.015, 0.0, -2.835], [6.015, 4.01, -2.835], [6.015, 8.019, -2.835], [2.005, 12.029, -2.835], [2.005, 4.01, -2.835], [2.005, 8.019, -2.835], [0.0, 8.019, -1.418], [0.0, 0.0, -1.418], [0.0, 4.01, -1.418], [4.01, 8.019, -1.418], [4.01, 0.0, -1.418], [4.01, 4.01, -1.418], [0.0, 10.024, 0.0], [0.0, 2.005, 0.0], [0.0, 6.015, 0.0], [4.01, 10.024, 0.0], [4.01, 2.005, 0.0], [4.01, 6.015, 0.0], [2.005, 6.015, 1.418], [2.005, 10.024, 1.418], [2.005, 2.005, 1.418], [6.015, 6.015, 1.418], [6.015, 10.024, 1.418], [6.015, 2.005, 1.418], [2.005, 8.019, 2.835], [2.005, 12.029, 2.835], [2.005, 4.01, 2.835], [6.015, 8.019, 2.835], [6.015, 12.029, 2.835], [6.015, 4.01, 2.835], [4.01, 4.01, 4.253], [4.01, 8.019, 4.253], [4.01, 0.0, 4.253], [8.019, 4.01, 4.253], [8.019, 8.019, 4.253], [8.019, 0.0, 4.253], [4.019, 6.009, 5.665], [4.021, 10.027, 5.684], [4.027, 2.007, 5.687], [8.009, 6.011, 5.674], [8.002, 10.03, 5.684], [7.999, 2.003, 5.688], [2.011, 5.99, 7.05], [2.0, 10.033, 7.06], [2.003, 2.028, 7.055], [6.007, 5.993, 7.097], [6.012, 10.049, 7.13], [6.012, 2.015, 7.149], [2.019, 8.0, 8.442], [2.021, 0.022, 8.466], [6.022, 8.008, 8.513], [1.985, 4.009, 8.494], [6.001, 4.03, 8.575], [5.995, 12.033, 8.608], [3.973, 8.006, 9.88], [0.065, 7.961, 9.87], [0.09, -0.011, 9.909], [3.931, 4.042, 9.943], [3.912, 12.006, 9.986], [0.034, 4.091, 9.956], [0.159, 9.981, 11.344], [7.866, 2.071, 11.406], [3.912, 6.022, 11.447], [4.014, 2.011, 11.458], [3.964, 10.016, 11.485], [0.058, 5.992, 11.54], [6.048, 8.023, 12.233], [6.177, 11.899, 12.483], [2.03, 8.046, 12.856], [5.826, 4.055, 12.72], [1.881, 2.22, 13.28], [2.174, 11.295, 14.505], [2.019, 5.176, 14.818], [7.389, 9.352, 14.955], [4.672, 7.178, 15.034], [4.831, 1.333, 15.056], [2.133, 2.298, 16.758], [4.744, 10.344, 16.739], [7.43, 6.348, 16.801], [4.914, 4.222, 16.307], [7.531, 0.309, 16.31], [2.062, 8.341, 16.516], [4.812, 1.298, 18.441], [7.391, 9.387, 18.439], [2.183, 5.321, 18.287], [2.061, 11.357, 18.365], [4.793, 7.336, 18.448], [7.541, 3.303, 18.49], [7.46, 0.348, 20.139], [2.081, 8.373, 20.05], [4.82, 4.296, 19.976], [2.198, 2.209, 20.566], [4.722, 10.488, 20.433], [7.543, 6.248, 20.525]]}, "structure_relaxed_in_r2scan": {"lattice_angstrom": [[8.019, 0.0, 0.0], [0.0, 12.029, 0.0], [2.776, 5.464, 37.179]], "species": ["Pb", "Pb", "Pb", "Pb", "Pb", "Pb", "La", "La", "La", "La", "La", "As", "As", "As", "As", "As", "As", "Ga", "Ga", "Ga", "Ga", "Ga", "Ga", "As", "As", "As", "As", "As", "As", "Ga", "Ga", "Ga", "Ga", "Ga", "Ga", "As", "As", "As", "As", "As", "As", "Ga", "Ga", "Ga", "Ga", "Ga", "Ga", "As", "As", "As", "As", "As", "As", "Ga", "Ga", "Ga", "Ga", "Ga", "Ga", "As", "As", "As", "As", "As", "As", "Ga", "Ga", "Ga", "Ga", "Ga", "Ga", "As", "As", "As", "As", "As", "As", "Ga", "Ga", "Ga", "Ga", "Ga", "Ga", "As", "As", "As", "As", "As", "As", "Ga", "Ga", "Ga", "Ga", "Ga", "Ga", "As", "As", "As", "As", "As", "As", "Ga", "Ga", "Ga", "Ga", "Ga", "Ga", "As", "As", "As", "As", "As", "As", "La", "La", "La", "La", "Pb", "Pb", "Pb", "Pb", "Pb", "Pb", "La", "La", "La", "Pb", "Pb", "Pb", "Pb", "Pb", "Pb", "Pb", "Pb", "Pb", "La", "La", "La", "Pb", "Pb", "Pb"], "cartesian_positions_angstrom": [[1.915, 1.813, -15.269], [4.575, 3.737, -15.285], [7.488, 11.745, -15.292], [7.235, 5.622, -15.094], [2.017, 7.812, -14.769], [4.518, 9.877, -15.154], [6.139, 7.996, -12.879], [1.972, 4.315, -13.025], [1.946, 11.745, -12.706], [6.033, 4.062, -12.392], [5.932, -0.059, -12.497], [4.057, 6.116, -11.454], [0.054, 1.987, -11.537], [4.035, 9.88, -11.413], [3.897, 2.017, -11.557], [0.008, 6.118, -11.367], [7.944, 9.958, -11.387], [2.049, 6.098, -9.975], [2.003, 9.909, -9.945], [6.021, 6.043, -9.866], [1.99, 2.012, -9.945], [5.976, 9.994, -9.849], [5.981, 1.982, -9.909], [1.996, 11.995, -8.561], [2.017, 4.041, -8.558], [6.0, 12.027, -8.479], [6.01, 3.994, -8.499], [2.008, 8.001, -8.457], [6.005, 8.013, -8.434], [0.022, 0.005, -7.106], [0.027, 3.999, -7.118], [3.97, 0.008, -7.102], [3.987, 3.992, -7.104], [0.004, 8.011, -7.059], [4.002, 8.02, -7.047], [4.002, 2.002, -5.667], [4.008, 5.996, -5.665], [4.006, 10.038, -5.662], [8.027, 2.005, -5.676], [8.019, 5.995, -5.667], [8.02, 10.032, -5.668], [6.015, 10.024, -4.253], [6.015, 2.005, -4.253], [6.015, 6.015, -4.253], [2.005, 10.024, -4.253], [2.005, 2.005, -4.253], [2.005, 6.015, -4.253], [6.015, 0.0, -2.835], [6.015, 4.01, -2.835], [6.015, 8.019, -2.835], [2.005, 12.029, -2.835], [2.005, 4.01, -2.835], [2.005, 8.019, -2.835], [0.0, 8.019, -1.418], [0.0, 0.0, -1.418], [0.0, 4.01, -1.418], [4.01, 8.019, -1.418], [4.01, 0.0, -1.418], [4.01, 4.01, -1.418], [0.0, 10.024, 0.0], [0.0, 2.005, 0.0], [0.0, 6.015, 0.0], [4.01, 10.024, 0.0], [4.01, 2.005, 0.0], [4.01, 6.015, 0.0], [2.005, 6.015, 1.418], [2.005, 10.024, 1.418], [2.005, 2.005, 1.418], [6.015, 6.015, 1.418], [6.015, 10.024, 1.418], [6.015, 2.005, 1.418], [2.005, 8.019, 2.835], [2.005, 12.029, 2.835], [2.005, 4.01, 2.835], [6.015, 8.019, 2.835], [6.015, 12.029, 2.835], [6.015, 4.01, 2.835], [4.01, 4.01, 4.253], [4.01, 8.019, 4.253], [4.01, 0.0, 4.253], [8.019, 4.01, 4.253], [8.019, 8.019, 4.253], [8.019, 0.0, 4.253], [4.016, 6.008, 5.652], [4.019, 10.029, 5.669], [4.028, 2.01, 5.675], [8.01, 6.011, 5.656], [8.005, 10.032, 5.666], [7.997, 2.004, 5.676], [2.007, 5.986, 7.049], [1.998, 10.039, 7.062], [2.003, 2.028, 7.059], [6.009, 5.993, 7.085], [6.014, 10.05, 7.117], [6.011, 2.019, 7.151], [2.017, 8.002, 8.418], [2.007, 0.029, 8.468], [6.026, 8.009, 8.465], [1.981, 4.009, 8.496], [6.008, 4.04, 8.549], [5.99, 12.033, 8.567], [3.983, 8.013, 9.84], [0.057, 7.962, 9.842], [0.065, -0.01, 9.91], [3.945, 4.058, 9.932], [3.919, 12.002, 9.97], [0.026, 4.084, 9.971], [0.158, 9.979, 11.328], [7.838, 2.062, 11.391], [3.901, 6.052, 11.414], [4.07, 2.021, 11.411], [3.947, 9.997, 11.426], [0.07, 6.013, 11.5], [6.047, 8.031, 12.255], [6.149, 11.868, 12.575], [2.027, 8.087, 13.021], [5.804, 4.09, 12.824], [1.926, 2.194, 13.257], [2.173, 11.314, 14.625], [2.064, 5.147, 14.835], [7.353, 9.41, 14.954], [4.702, 7.145, 15.022], [4.818, 1.341, 15.092], [2.121, 2.271, 16.859], [4.722, 10.34, 16.787], [7.472, 6.336, 16.763], [4.906, 4.194, 16.372], [7.54, 0.351, 16.272], [2.086, 8.325, 16.52], [4.822, 1.295, 18.474], [7.387, 9.381, 18.454], [2.158, 5.309, 18.36], [2.038, 11.317, 18.385], [4.804, 7.299, 18.415], [7.514, 3.31, 18.561], [7.489, 0.319, 20.126], [2.113, 8.332, 20.042], [4.808, 4.306, 20.01], [2.23, 2.175, 20.594], [4.716, 10.45, 20.456], [7.5, 6.276, 20.463]]}}], "notes_on_the_results": {"notes": ["in cell 1 the two interfaces together are rich in the semiconductor's anions, as the search could choose among a face's endings and add atoms; a real contact with fewer to draw on could have another barrier", "a negative interface energy may mean that the two crystals gain by reacting, or may come from where a free chemical potential was put in its range. The barrier is that of the arrangements found, and another search could give a different one", "the search could add or remove atoms at the chemical potentials given, as if from a reservoir, and the interface energy includes what that gained; had the two crystals been their only source, with pure elements left over, the same cells would give 0.70 J/m², or less if those elements reacted in turn", "the calculated gap is 0.2 to 0.4 eV narrower than the measured one"]}, "run_times": ["structure search with the learned potential PET-MAD (141 atoms): 661 s on 16 vCPUs (Intel Xeon).", "r²SCAN relaxation in our DFT code (141 atoms): 221 s on 16 vCPUs (Intel Xeon).", "r²SCAN single point in our DFT code (141 atoms): 1,652 s on 16 vCPUs (Intel Xeon)."]}